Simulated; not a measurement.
{"formula": "HfAl4C4", "space_group": "P-3m1", "property": "dilute substitutional solute", "of": {"solute": "Si"}, "method": {"name": "r²SCAN supercell, relaxed in a fixed cell and corrected for its strain", "program": "dft", "known_error": "In pure non-magnetic metals, plain r²SCAN missed 22 measured heats of solution by 0.13 eV on average and up to 0.5, 32 changes of volume by 0.6 Å³ and up to 3.8, with transition metals' the worst, and 18 bindings with a vacancy by 0.07 eV and up to 0.2, and all three heats at saturation were 0.3 to 0.7 eV too high; no compound was checked."}, "notes": ["An element's sites are numbered in the order in which the structure lists them.", "The values leave out spin–orbit coupling."], "values": {"replaces": "Al", "site": ["Al", "2d", "1/3", "2/3", 0.7322], "heat_of_solution_from_its_element_eV": -1.34, "chemical_potential_of_the_replaced_atom_for_that_heat_from_its_element_eV": -0.39, "heat_of_solution_at_saturation_eV": -0.75, "change_of_volume_Å3_per_solute_atom": -4.6}, "structure": {"cell": {"a": 3.326, "c": 21.924}, "sites": [["Hf", "2d", "1/3", "2/3", 0.0608], ["Al", "2c", 0, 0, 0.165], ["Al", "2c", 0, 0, 0.3514], ["Al", "2d", "1/3", "2/3", 0.5454], ["Al", "2d", "1/3", "2/3", 0.7322], ["C", "1a", 0, 0, 0], ["C", "1b", 0, 0, 0.5], ["C", "2c", 0, 0, 0.2531], ["C", "2d", "1/3", "2/3", 0.6328], ["C", "2d", "1/3", "2/3", 0.8768]], "relaxed_in": "r²SCAN", "starting_structure": "a calculated one from the Materials Cloud three-dimensional crystals database, as copied in the data set Massive Atomic Diversity"}, "ground_state": {"method": "r²SCAN", "program": "dft", "energy_above_hull_meV_per_atom": 12, "magnetic_order": "none"}, "notes_on_the_results": {"notes": ["One atom of Si took the place of one of Al or C or Hf in a supercell of 126 atoms that repeats every 8.8 Å, and the atoms were relaxed in the fixed cell. Each of ten unlike sites was calculated.", "Its heat of solution on Al4 is −1.34 eV, counted from Si (space group Fd-3m), so dissolving it gives off heat. That is for the growth of the host that favours the solute most, with a chemical potential, counted from the element at 0 K, of −0.39 eV for Al, in equilibrium with elemental C and solid Al₄C₃ from the Materials Project. The heat would be −1.33 eV on Al2, −0.24 eV on Al1, 0.25 eV on Al3, 2.02 eV on C2, 2.20 eV on C5, 3.07 eV on Hf, 3.08 eV on C1, 4.11 eV on C4 and 4.37 eV on C3, in the growth that favours each. At saturation the heat on Al4 is −0.75 eV, with chemical potentials, counted from the elements at 0 K, of −0.60 eV for Si and −0.39 eV for Al, in equilibrium with elemental C, solid Al₄C₃ from the Materials Project and solid SiC from the Materials Project. With little or no cost even then, it may dissolve far beyond the dilute limit, or form a compound that isn't listed.", "With the Si on Al4, relaxing moves the nearest atoms: 4 C by 0.10 Å inwards on average. The Si ends 0.09 Å off the site, and as nearest neighbours has 4 C at 1.86 to 2.03 Å. By the cell's stress and the host's bulk modulus, each atom of Si would shrink the crystal by 4.6 Å³, or 40% of a mean atom's volume. This state has no moments, and no run started with one on the solute.", "On Al2 the Si would change the volume by −4.6 Å³, and has 4 C at 1.86 to 2.00 Å. On Al1 it would change the volume by −3.6 Å³, and has 4 C at 1.84 to 2.00 Å. On Al3 it would change the volume by −2.2 Å³, and has 4 C at 1.80 to 2.04 Å. On C2 it would change the volume by +14.8 Å³, and has 6 Al at 2.38 Å. On Hf it would change the volume by −2.2 Å³, ends 0.59 Å off the site, and has 3 C at 1.94 Å.", "No site between the atoms was calculated. Each cell was relaxed again after the Si had been pushed 0.3 Å off its place, so that no symmetry could hold it. That gained no more than 0.02 eV. A lower form may still have been missed. Zero-point motion and the entropy of vibrations are left out."]}, "run_times": {"this_property": ["Choice of a supercell, 2 runs: 2 s each on 16 vCPUs (AMD EPYC).", "r²SCAN single point (18 atoms, 784 k-points): 49 s on 16 vCPUs (AMD EPYC).", "r²SCAN single point, 12 runs: from 45 s (18 atoms, 784 k-points) to 8.0 min (126 atoms, 112 k-points) on 16 vCPUs (AMD EPYC), summing to 64 min.", "r²SCAN relaxation in a fixed cell, 30 runs (126 atoms, 12 k-points): from 47 s (5 steps) to 2.2 min (7 steps) on 16 vCPUs, summing to 40 min.", "Together these used 28 vCPU-hours.", "Its runs, timed or not, include those on the perfect crystal, but not any shared ones behind its elements' energies and its competing phases."]}}